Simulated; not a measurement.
{"formula": "Rb4KCe3Se8", "space_group": "R-3m", "property": "orbital make-up of the electronic states", "method": {"name": "r²SCAN+rVV10, with Löwdin's projections of the states", "program": "our DFT code", "known_error": "In our tests on 61 crystals, our DFT code and VASP agreed within 0.05 eV on a centre and 1 point on a share nine times in ten, but another choice of orbitals often changes a share by 10 to 60% of itself, and typically moves a centre by 0.1 eV, or by 0.3 for an early metal's d and 0.7 for a metal's p."}, "notes": ["Our DFT code projects the states on free atoms' orbitals, made orthogonal by Löwdin's method, and our own script averages over energy, so counts and shares are approximate.", "A shell's centre is the mean energy of the middle 80% of its filled states, over all its element's atoms, and its marks are the means around their 10% and 90% points. Its count includes its share of the bonds, so a formally empty shell has one too.", "Densities of states are of both spins, and are converged to about 5%, except beside narrow peaks and in dips. Those at the Fermi level are averaged over about 0.1 eV, so beside a steep edge they take in its tail.", "The empty d shells of Rb and K aren't projected on, though those of Ca, Sr and Ba are. So the other atoms' figures take in part of that weight, and can read up to about a fifth higher than they would beside one of those three.", "Most metals' empty p shells aren't projected on, so their neighbours' counts and shares take in part of that weight.", "The d shell of Ce is wide enough to take in part of the neighbours' states, so its weight in the filled states and at the Fermi level can be too high.", "These states are calculated without spin–orbit coupling, which would split Ce 4f, Rb 4p and Se 4p.", "The remaining notes are on the crystal's structure and ground state.", "r²SCAN leaves the 4f electron of trivalent Ce at the Fermi level, which can make an insulator a metal. A partly filled 4f shell has several states in r²SCAN, and a calculation can end in one that is up to 0.1 eV per atom above the lowest.", "r²SCAN+rVV10 can give a metal moments that are too large, or that the real one lacks, and can choose the wrong order."], "caution": "The crystal's structure or ground state is in some doubt; see the notes after the results.", "structure": {"cell": {"a": 8.784, "c": 23.435}, "sites": [["Rb", "3a", 0, 0, 0], ["Rb", "9e", 0.5, 0, 0], ["K", "3b", 0, 0, 0.5], ["Ce", "9d", 0.5, 0, 0.5], ["Se", "6c", 0, 0, 0.2334], ["Se", "18h", 0.1531, 0.8469, 0.1004]], "relaxed_in": "r²SCAN+rVV10", "starting_structure": "a calculated one from the Alexandria database"}, "values": {"filled_shells": {"Rb 4p": {"electrons_per_atom": 6.0, "centre_eV": -11.04, "lower_mark_eV": -11.6, "upper_mark_eV": -10.3}, "K 3p": {"electrons_per_atom": 6.0, "centre_eV": -12.87, "lower_mark_eV": -13.0, "upper_mark_eV": -12.1}, "Ce 5d": {"electrons_per_atom": 2.0, "centre_eV": null, "lower_mark_eV": null, "upper_mark_eV": -1.6}, "Ce 4f": {"electrons_per_atom": 1.1, "centre_eV": -0.89, "lower_mark_eV": -1.8, "upper_mark_eV": 0.0}, "Se 4p": {"electrons_per_atom": 4.8, "centre_eV": -1.85, "lower_mark_eV": -2.8, "upper_mark_eV": -1.0}}, "states_at_the_fermi_level_per_eV_per_atom": 0.94, "mean_states_per_eV_per_atom_in_ranges_from_the_fermi_level": {"−1.5 to 0 eV": 0.75, "−0.3 to 0 eV": 0.21, "0 to 0.3 eV": 0.42, "0 to 1.5 eV": 1.71}, "shares_at_the_fermi_level_percent": {"Ce 4f": 99}, "states_at_the_fermi_level_per_eV_per_atom_of_its_element": {"Ce 5d": 0.006, "Ce 4f": 5.0, "Se 4p": 0.005}}, "ground_state": {"method": "r²SCAN+rVV10", "program": "our DFT code", "energy_above_hull_meV_per_atom": 19, "magnetic_order": "ferromagnetic", "kind_of_order_is_decided_in_this_method": false}, "notes_on_the_results": {"notes": ["Part of Ce 5d lies far down, among the s bands, which pull its lower mark down to −11.2 eV, and can pull its centre too, which comes out at −3.14 eV, so neither is given as a value.", "Energies are from the Fermi level, and states are counted down to −12 eV, or −17 for Rb 4p, K 3p, Ce 5d and Se 4p. A shell may have gaps between its marks, so its centre is a mean and needn't be a level. Weight in a distant band can pull a mark far out, and the centre too.", "Within 1.5 eV of the Fermi level the density of states, per eV and atom and averaged over about 0.1 eV, is highest (5.38) at +0.90 eV. It stays above half of that from +0.78 to +1.13 eV. Unaveraged, it is under 0.002, as in a gap or a very light band, from about −0.63 to −0.03 eV.", "The remaining notes are on the crystal's structure and ground state.", "The magnetic order is undecided, since the lowest states are too close to rank with confidence.", "The ground state's Fermi level lies less than 0.1 eV above a gap of about 0.6 eV, with 1 electron between them for every 16 atoms, and less than 0.1 eV below a gap of about 0.4 eV, with 2 holes between them for every 16 atoms."]}, "run_times": {"this_property": ["Our DFT code, r²SCAN+rVV10 single point with density of states (16 atoms, 5×5×5 k-mesh, 9×9×9 k-mesh for the density of states, spin-polarised): 3.5 min on 16 vCPUs (Intel Xeon)."]}}